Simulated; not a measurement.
{"formula": "Y8InS4", "space_group": "I4/m", "property": "optical response and colour of a metal", "method": {"name": "r²SCAN+rVV10", "program": "dft", "known_error": "In our tests on 21 metals, its reflectance near 633 nm missed the measured one by 4 percentage points in the median, but by 19 to 28 in copper, TiN and AuAl₂, and in an earlier test by 38 in VN."}, "notes": ["The spectrum is that of independent particles, without local fields or spin–orbit coupling. The free electrons' damping isn't calculated, but taken as 0.1 eV. The transitions between bands are smeared by 0.1 eV, and their lifetimes, which would smooth peaks and dips, are left out.", "A reflectance is a flat surface's at normal incidence, and the colour is that of its mirror reflection in daylight. They and ε are means over polarisations. The film is free-standing and has that mean ε, and the sunlight is AM1.5G. The sphere is far smaller than the wavelength, and a value for a range is a mean over photon energy.", "The lowest plasmon is taken as the first energy at which ε₁ rises through zero with an ε₂ under 2, or under 5 if that zero is sharp. The strongest peak of energy loss can lie far higher. Over 8 eV ε₁ often grazes zero, so the plasmon can be many eV wide, and another zero could have counted. Its energy hasn't been tested against measurement."], "values": {"unscreened_plasma_energy_of_free_electrons_eV": 1.89, "least_unscreened_plasma_energy_over_polarisations_eV": 1.62, "polarisation_of_plasmon_and_onset": "along c", "lowest_plasmon_eV": 14.5, "interband_onset_eV": null, "reflectance_percent": {"450 nm": 39, "550 nm": 42, "633 nm": 44, "650 nm": 45}, "permittivity_at_633_nm": {"ε1": 0.03, "ε2": 11}, "interband_ε2": {"0.5 eV": 45, "0.75 eV": 46, "1 eV": 31, "1.25 eV": 20, "1.5 eV": 16, "2 eV": 11, "3 eV": 7.8, "5 eV": 5.3}, "colour_CIELAB": {"L*": 71, "a*": -1, "b*": 4, "C*": 4}, "sunlight_absorbed_by_an_opaque_piece_percent": 50, "daylight_through_a_10_nm_film_percent": 39, "width_of_hyperbolic_range_eV": 0.0, "absorption_of_a_small_sphere_in_water_um2_per_um3": {"400 to 700 nm": 24, "700 to 1350 nm": 8.3}, "mean_interband_ε2_from_800_to_2500_nm": 31}, "structure": {"cell": {"a": 13.032, "c": 3.862}, "sites": [["Y", "8h", 0.0459, 0.3421, 0], ["Y", "8h", 0.3359, 0.3731, 0], ["In", "2a", 0, 0, 0], ["S", "8h", 0.158, 0.6912, 0]], "relaxed_in": "r²SCAN+rVV10", "starting_structure": "a calculated one from the Alexandria database"}, "ground_state": {"method": "r²SCAN+rVV10", "program": "dft", "energy_above_hull_meV_per_atom": 80, "magnetic_order": "none"}, "notes_on_the_results": {"notes": ["The free electrons' plasma energy is 1.89 eV (1.6 across c and 2.4 along c). The plasmon is given for light polarised along c, where the crystal conducts best. That polarisation's ε₁ first rises through zero at 0.38 eV, but with an ε₂ of 26 that is too damped to count as a plasmon. The lowest zero that is sharp, or has little loss, is the plasmon at 14.50 eV.", "Up to 8 eV, the mean ε₂ of the transitions between bands has a local peak of 5.8 at 6.1 eV. For light polarised along c, the ε₂ of the transitions between bands is already over 1 at 0.3 eV, the lowest energy that is looked at, so no onset is given. A clear window, in which it stays under 1 just above the plasmon, is looked for only where the plasmon lies under 5 eV.", "At 633 nm, by axis, ε is −0.44 + 12i across c and 0.97 + 10i along c. Depending on the polarisation, it reflects 46% across c and 41% along c, a contrast of 5 points.", "Between 0.5 and 5 eV, a small sphere of it in water absorbs with its most prominent peak at 4.33 eV, where its cross-section for each volume is 60 μm² per μm³ and ε is −0.04 + 5.1i for the polarisation that absorbs most. The sphere's plasmon needs ε₁ near −3.5 and a small ε₂.", "From 2.34 eV to 2.99 eV, ε₁ is negative for one polarisation and positive for another, and that is the widest of several such stretches. But to count as hyperbolic it has to be larger in size than ε₂ in both, and no such range is 0.05 eV wide. Within that stretch it comes nearest at 2.60 eV, where ε is −0.71 + 8.9i across c and 0.77 + 8.5i along c."]}, "run_times": {"this_property": ["r²SCAN+rVV10 single point with independent-particle optics (13 atoms, 192 k-points, 195 bands, k·p interpolation between the k-points): 34 s on 16 vCPUs (AMD EPYC)."]}}